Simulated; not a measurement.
{"step": "Si3H8* → SiH3SiH2* + SiH3*", "covered_by": "CO*, 4 in the cell, or 3.4 a nm²", "face": "CoSi(100)", "about": "Part of a network of reactions for the thermal atomic layer deposition of CoSi on itself. The slab was cut from the crystal at rev-vdW-DF2's lattice (a = 4.419 Å), and is 7.5 Å thick, with its lowest 50% of atoms held and Co and Si outermost. In rev-vdW-DF2 it had the lowest surface energy, by only 1 to 3%, of 29 endings of 6 low-index faces that aren't polar, each in its smallest cell, at chemical potentials midway between those of the film's equilibria with its two neighbouring solids. In rev-vdW-DF2's tests of this slab with Cl, CO and an adatom, a finer k-mesh than the energies' moved an energy of adsorption by up to 0.008 eV (0.5%), a wider cell (where the site was the same) by 0.005 eV (0.3%), and more held layers by 0.01 eV (0.7%), where the percentages are of those energies' mean size. The clean slab has no moment in rev-vdW-DF2, but r²SCAN+rVV10 has a magnetic state that is 20 meV an atom lower, which isn't used.", "method": "Plane-wave PAW DFT in our DFT code. rev-vdW-DF2 made the structures and vibrations, from starts that learned potentials proposed, and r²SCAN+rVV10, optB88-vdW and RPBE are single points on those structures. optB88-vdW is close kin to rev-vdW-DF2, so their agreement shows little. RPBE has no dispersion, so it binds large fragments too weakly, to the slab and to each other. A star marks what is adsorbed. Energies are electronic, with no zero-point energy unless they say so. PET-MAD ran with D3 dispersion. The slab is Co48Si48, with its lowest 48 atoms held, in a cell of 1.17 nm² by 25 Å, with a dipole correction. Its k-mesh is 2×2 shifted for structures and 3×3 for energies, which are extrapolated from a Gaussian smearing of 0.2 eV. Each energy had a search for lower electronic states. rev-vdW-DF2's also tested for a magnet, and the other methods have spin only where it found one. In a bond or a structure the slab's atoms are marked (s) and the layer's (l), and z is from the slab's highest atom under the layer alone. Atoms count as bonded within 1.22 times the sum of their covalent radii plus 0.1 Å, and hollows of different stacking aren't told apart. Wavenumbers are with the slab held still, so by the reduced mass the stretch of a bond to one of its atoms is too low, by up to about half where that atom is much the lighter. The layer is held still too, so the stretch of a heavy atom's bond to one of its light atoms can be several times too low. The layer's copies are spectators, and whatever the equation names is added to them. Every structure has that same count, which stay whole on the slab but are arranged anew, and its energy is taken against the layer alone, as its own search arranged it, which needn't be the lowest way. What is added can squeeze the spectators into the rest of a small cell, which can cost more than on a wide face at this coverage. Only a metal atom that is added, bare or in a complex, may bond to spectators, and not if one of its ligands is their like. Any other bond to one counts as another species, and so as another step. Whether such a layer would form, or last at a process's temperature, isn't tested here. Each reactant and product is at its lowest found, in a cell of its own with the whole layer. But Si3H8* was sought by landing the free molecule, so a lower form may lie behind a barrier. A path may pass through such a form, and the values still count from the given one.", "the_layer_alone_in_rev-vdW-DF2": {"copies_by_their_bonds": {"C to 1 Co": 4}}, "search": "The learned potential PET-MAD began 18 scans and 40 guesses with the bonds half made, tried tops in 112 further arrangements of the spectators, and refined the lowest. DFT tried 2 of its lowest paths, and a lower one may exist. Moves between sites, of the spectators too, are taken to be faster than the step.", "known_errors": ["Against 15 barriers of small molecules on Ru, Rh, Ir and NiAl, derived from measurements (three are those of functionals that match molecular beams, one of them RPBE), the mean absolute error was 0.41 eV (46% of the mean size) in rev-vdW-DF2, 0.50 (55%) in r²SCAN+rVV10, 0.35 (39%) in optB88-vdW and 0.16 (18%) in RPBE. On average rev-vdW-DF2 put the 7 from the gas 0.56 eV (77%) too low, the 5 splittings on the surface 0.29 eV (31%) too low and the 3 recombinations 0.28 eV (22%) too high. In rev-vdW-DF2, 29 differences between them of over 0.2 eV (0.87 on average) were 58% off, and 86% had the right sign. So rev-vdW-DF2 missed our pass mark (0.2 eV and 25%, with differences under 50% off and 85% right in sign). RPBE met it. Trends between faces are barely tested. No measured case had a halogen, a precursor or a large ligand, or was on Mo or a silicide.", "That check is of clean faces. Among spectators only two values were checked, water's binding among O on Ru and CO's barrier to burning among O on Rh (with 0.44 of a layer, against the measured 0.5), and the mean absolute error was 0.18 eV (20% of the mean size) in rev-vdW-DF2, 0.33 (37%) in r²SCAN+rVV10, 0.18 (21%) in optB88-vdW and 0.27 (30%) in RPBE. These are too few for a pass.", "A lower arrangement may exist. A fragment that is no step's reactant has seldom had such a start.", "Of 161 random states and tops on covered faces, a search twice as long from another seed found one lower by over 0.1 eV for 29 (18%), by 1.12 eV at most, and only a higher one for 25. It found one for 1 of the 2 that had none.", "In 14 random cases with no spin in the narrower cells, VASP's r²SCAN+rVV10 gave the saddles' heights over their two ends within 0.008 eV of this program's on average (1.0% of their mean size), and 0.04 eV at worst."], "outcome": "The top is a saddle that was converged on DFT's forces, with a negative curvature along its mode. DFT relaxations from its two sides gave the structures before and after it. Those could stop at 0.05 eV/Å, so either may be a shelf and no true minimum.", "top_above_the_reactants_eV": {"covered": {"rev-vdW-DF2": 0.57, "r²SCAN+rVV10": 0.71, "optB88-vdW": 0.51, "RPBE": 0.55, "range": "0.20 eV, 34% of their mean size (0.20 eV without RPBE)"}, "clean": {"rev-vdW-DF2": 0.4, "r²SCAN+rVV10": 0.49, "optB88-vdW": 0.37, "RPBE": 0.44}}, "top_above_the_free_molecule_eV": {"covered": {"rev-vdW-DF2": -1.85, "r²SCAN+rVV10": -2.12, "optB88-vdW": -1.74, "RPBE": -0.4, "range": "1.72 eV, 113% of their mean size (0.38 eV without RPBE)", "signs": "agree"}, "clean": {"rev-vdW-DF2": -3.07, "r²SCAN+rVV10": -3.52, "optB88-vdW": -2.78, "RPBE": -1.66}}, "top_above_the_products_eV": {"covered": {"rev-vdW-DF2": 2.16, "r²SCAN+rVV10": 2.52, "optB88-vdW": 1.84, "RPBE": 2.01, "range": "0.68 eV, 32% of their mean size (0.68 eV without RPBE)"}, "clean": {"rev-vdW-DF2": 0.73, "r²SCAN+rVV10": 0.91, "optB88-vdW": 0.56, "RPBE": 0.7}}, "reaction_energy_eV": {"covered": {"rev-vdW-DF2": -1.59, "r²SCAN+rVV10": -1.81, "optB88-vdW": -1.33, "RPBE": -1.46, "range": "0.48 eV, 31% of their mean size (0.48 eV without RPBE)", "signs": "agree"}, "clean": {"rev-vdW-DF2": -0.33, "r²SCAN+rVV10": -0.43, "optB88-vdW": -0.19, "RPBE": -0.26}}, "rise_of_the_top_from_the_clean_face_eV": {"rev-vdW-DF2": 1.22, "r²SCAN+rVV10": 1.4, "optB88-vdW": 1.04, "RPBE": 1.26, "range": "0.36 eV, 29% of their mean size (0.36 eV without RPBE)", "signs": "agree"}, "entrance": "PET-MAD pressed the molecule through the layer onto the slab and lifted it off in several ways, and DFT relaxed only the highest point of the lowest one or two, with the height of its centre held and springs that keep its bonds from stretching far, which can raise it. A point whose layer then moved by over 0.8 Å is passed over, so the easiest way in may be lower. It lay 4.1 Å from the slab, and at -0.21 eV against the free molecule in rev-vdW-DF2. So no clear barrier over the gas was seen, but the potential may hide one further in.", "rates": {"about": "By transition-state theory, at kT/h over the highest in free energy of the top and the two sides, with no tunnelling, diffusion or count of equivalent paths. Where two fragments meet, a constant is per site, and is to be multiplied by both coverages. The adsorbate's atoms vibrate harmonically on a rigid slab, with imaginary modes and those under 50 cm⁻¹ raised to that, which understates the entropy of what is loosely bound. They leave out the layer's own vibrations and the entropy of its arrangements.", "°C": [200, 300, 400], "forward": {"rev-vdW-DF2_zero_point_change_to_the_top_eV": 0.02, "rev-vdW-DF2_prefactor_over_the_top_at_300_°C_per_s": "7.3e+12", "log10_rate_constant_per_s": {"rev-vdW-DF2": [6.5, 7.7, 8.5], "r²SCAN+rVV10": [5.0, 6.4, 7.4], "optB88-vdW": [7.1, 8.2, 8.9], "RPBE": [6.8, 7.9, 8.6], "range": [2.1, 1.8, 1.5], "range_without_RPBE": [2.1, 1.8, 1.5]}}, "backward": {"rev-vdW-DF2_zero_point_change_to_the_top_eV": 0.01, "rev-vdW-DF2_prefactor_over_the_top_at_300_°C_per_s": "3.7e+13", "log10_rate_constant_per_s": {"rev-vdW-DF2": [-9.7, -5.6, -2.7], "r²SCAN+rVV10": [-13.5, -8.7, -5.4], "optB88-vdW": [-6.2, -2.7, -0.3], "RPBE": [-8.0, -4.2, -1.5], "range": [7.3, 6.0, 5.1], "range_without_RPBE": [7.3, 6.0, 5.1]}}, "from_the_gas": {"about": "Of an ideal gas that is trapped at every collision, and then either leaves or takes this step, on 15 sites a nm². It assumes a free way to where the path begins, which may be a ready hole in the layer, so the real chance may be orders of magnitude lower.", "collisions_per_site_and_s_at_10_Pa": [8400.0, 7600.0, 7000.0], "log10_chance_per_collision_if_the_way_in_is_free": {"rev-vdW-DF2": [0.0, 0.0, 0.0], "r²SCAN+rVV10": [0.0, 0.0, 0.0], "optB88-vdW": [0.0, 0.0, 0.0], "RPBE": [-2.5, -3.1, -3.5], "range": [2.5, 3.1, 3.5], "range_without_RPBE": [0.0, 0.0, 0.0]}}}, "in_rev-vdW-DF2": {"apart": {"Si3H8*": "Si to 1 Co; H to 1 Co (×2); Si to 1 Co and 1 Si; H to 1 Si", "SiH3SiH2*": "Si to 2 Co and 3 Si; H to 1 Co (×2); Si to 1 Co and 1 Si", "SiH3*": "Si to 2 Co and 2 Si; H to 1 Co"}, "along_the_path": {"before": {"eV_against_the_top_on_the_structures_mesh": -0.55, "parting_Si5–Si8_Å": 2.6, "bonded": "Si to 1 Co and 1 Si (×2); H to 1 Co (×2)"}, "top": {"eV_against_the_top_on_the_structures_mesh": 0.0, "parting_Si5–Si8_Å": 3.44, "bonded": "Si to 1 Co and 1 Si (×2); H to 1 Co (×2)"}, "after": {"eV_against_the_top_on_the_structures_mesh": -0.09, "parting_Si5–Si8_Å": 3.68, "bonded": "Si to 1 Co and 2 Si; H to 1 Co (×2); Si to 1 Co and 1 Si"}}, "at_the_top": {"bonds_to_the_slab_Å": {"Si5–Co(s)": [2.18], "Si5–Si(s)": [2.91], "H7–Co(s)": [1.64], "Si8–Co(s)": [2.3], "Si8–Si(s)": [2.33], "H11–Co(s)": [1.57]}, "own_bonds_Å": {"Si1–H2": 1.5, "Si1–H3": 1.49, "Si1–H4": 1.49, "Si1–Si5": 2.36, "Si5–H6": 1.5, "Si5–H7": 1.66, "Si8–H9": 1.49, "Si8–H10": 1.49, "Si8–H11": 1.68}, "bader_charge_e": 0.32, "bader_charges_e": {"Si1": 2.06, "Si5": 1.17, "Si8": 1.8}, "work_function_eV": {"the_layer_alone": 5.53, "with_it": 5.1}, "wavenumbers_cm-1": "67i 75 106 108 127 181 212 257 301 334 367 433 467 471 479 536 612 673 776 828 896 898 912 1088 1211 1547 1654 2098 2132 2147 2167 2180 2197", "to_the_nearest_spectators_Å": ["H4–C(l) 2.80", "Si1–O(l) 3.60", "Si1–C(l) 3.73"], "structure_Å": "Si1 0.00 0.00 3.35; H2 0.41 1.20 4.14; H3 -0.30 -1.13 4.27; H4 -1.18 0.33 2.50; Si5 1.91 -0.53 2.07; H6 2.82 -1.16 3.08; H7 2.83 0.73 1.52; Si8 4.62 -2.65 1.92; H9 4.13 -3.73 2.82; H10 5.08 -1.47 2.70; H11 6.15 -3.16 1.44; Si(s) 3.36 -2.05 0.05; Co(s) 2.39 0.14 0.05; Co(s) 5.68 -3.18 -0.06; C(l) -3.87 0.10 1.76; O(l) -0.73 3.50 2.89; C(l) -0.74 -3.29 1.77"}}, "doubts": ["Some of these results are doubtful; see the notes after them."], "notes_on_the_results": {"doubts": ["On PET-MAD 16 of 56 starts of Si3H8* broke up, so it may split where it reaches the slab, as most of those starts put it in a ready hole in the layer. Its state is only the lowest that stayed whole.", "In rev-vdW-DF2 2 of 4 starts of Si3H8* on the clean face didn't stay as they were. The lowest of those became SiH3SiH2SiH2* + H*, 0.19 eV above the given state, which may be short-lived.", "On PET-MAD 58 of 112 starts of Si3H8* on the clean face broke up, so it may split as it lands. Its state is only the lowest that stayed whole.", "In rev-vdW-DF2 the minimum just after the top is shallow, and lies about 2.08 eV above the products' own states. The way on from there wasn't followed, so the barrier may be too low."]}, "run_times": ["a search for a fragment's layers with the learned potential PET-MAD (132 atoms): 5,881 s on 16 vCPUs (AMD EPYC).", "anneals by molecular dynamics, and relaxations with a learned potential, and not DFT (104 atoms): 109 s on one shared H100.", "relaxations with a learned potential, and not DFT (104 atoms): 1 s on one shared H100.", "rev-vdW-DF2 relaxation of a slab in our DFT code, 5 runs (104 atoms): 105 to 282 s each on 16 vCPUs (AMD EPYC, Intel Xeon).", "rev-vdW-DF2 single point on a slab in our DFT code, with a search for lower electronic states, 3 runs (104 to 115 atoms): 33 to 728 s each on 16 vCPUs (AMD EPYC).", "a search for a fragment's poses with the learned potential PET-MAD (107 atoms): 1,563 s on 16 vCPUs (AMD EPYC).", "a search for a step's saddles with the learned potential PET-MAD, 2 runs (107 to 115 atoms): 1,217 to 3,311 s each on 16 vCPUs (AMD EPYC, Intel Xeon).", "a search for a fragment's poses among spectators with the learned potential PET-MAD (115 atoms): 1,615 s on 16 vCPUs (Intel Xeon).", "rev-vdW-DF2 search for a saddle and its ends in our DFT code, with the learned potential PET-MAD choosing the steps (115 atoms): 1,158 s on 16 vCPUs (Intel Xeon).", "r²SCAN+rVV10 single point on a slab in our DFT code, with a search for lower electronic states, 2 runs (104 to 115 atoms): 151 to 232 s each on 16 vCPUs (AMD EPYC).", "optB88-vdW single point on a slab in our DFT code, with a search for lower electronic states, 2 runs (104 to 115 atoms): 113 to 151 s each on 16 vCPUs (AMD EPYC, Intel Xeon).", "RPBE single point on a slab in our DFT code, with a search for lower electronic states, 2 runs (104 to 115 atoms): 71 to 97 s each on 16 vCPUs (AMD EPYC, Intel Xeon).", "rev-vdW-DF2 force constants of an adsorbate by finite differences in our DFT code, 2 runs (115 atoms): 479 to 1,427 s each on 16 vCPUs (AMD EPYC, Intel Xeon)."]}